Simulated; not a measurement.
{"reaction": "ZrCl3(Me-amd) → ZrCl2(Me-amd) + Cl", "what": "Loss of Cl from trichloro(N,N'-dimethylacetamidinato)zirconium as a radical, in the gas", "ligands": {"Me-amd": "N,N'-dimethylacetamidinato"}, "about": "Each species is calculated as one uncharged molecule in vacuum, in its lowest form found, whatever its form in a real solid, liquid or vapour. Molecules are chosen to fill series, and some have never been made.", "series": ["Loss of Cl from MCl3(Me-amd) as a radical, in the gas", "Loss of Cl from ZrCl3Z as a radical, in the gas"], "method": {"program": "The DFT code, in Gaussian basis sets, with all electrons and scalar relativity (X2C).", "structures": "Shapes, conformers and spins were searched with the learned potential OrbMol-v2. The lowest few of each spin were then relaxed in PBE0-D3(BJ), which also gave the harmonic vibrations. That used x2c-TZVPPall on C and H, and the energies' basis on other atoms.", "energies": "Single points on those structures, each with a search for lower electronic states, in x2c-TZVPPall (quadruple zeta from K on) with added diffuse functions, and with no counterpoise correction. Open shells are unrestricted, and so is a singlet where that lowers it. Each species has the spin that is lowest in ωB97M-V, which is the main method. ωB97M(2) is a double hybrid. Its second-order term can fail badly for a partly filled d shell, above all in the first row.", "CCSD(T)": "On restricted Hartree–Fock orbitals, in x2c-TZVPPall, plus MP2's change on going to x2c-QZVPPall with added diffuse functions. Hf to Hg instead have cc-pwCVTZ-PP and cc-pwCVQZ-PP, with core potentials. The valence is correlated, with any shells just under it, and the rest is frozen. It isn't extrapolated to a complete basis.", "thermal_terms": "An ideal gas at 1 bar, of rigid rotors with PBE0-D3(BJ)'s unscaled harmonic vibrations. The entropy of modes under about 100 cm⁻¹ is damped by Grimme's formula. Only one conformer counts, so entropies and free energies of floppy molecules are rough. All the methods share these terms, and the spin–orbit shift.", "charges_and_bond_orders": "Intrinsic charges and spin populations come from the DFT code's own form of intrinsic atomic orbitals, and bond orders are Wiberg–Mayer indices in similar orbitals.", "spin_orbit_coupling": "Its shift is that of self-consistent two-component PBE0, in a triple-zeta basis with spin–orbit core potentials on heavy atoms. A light degenerate radical has its first-order lowering instead, and a free F, Cl or Br atom has its hydride's shift plus that lowering (an atom's from the DFT code's built-in PBE atom)."}, "check_against_measurements": "This reaction counts as unchecked, as the check had too few cases like it. On 30 measured transition metals' bond enthalpies (nearly all to F, Cl or methyl, and none of them to Zr or Hf), ωB97M-V is off by a mean of 18 kJ/mol (4.8%), and passes the marks that were set beforehand.", "check_of_the_search": "Of 139 random reactions that were searched again, with 2.5 times the effort and other random starts, 0 of 263 species and 2 of 32 saddles came out over 4 kJ/mol lower. The largest fall in a barrier was 41 kJ/mol (13%). The reaction enthalpies moved by a mean of 0.1 kJ/mol (0.04%). That leaves out 1 whose repeat hadn't ended.", "products_less_reactants": {"enthalpy_at_298_K_kJ_per_mol": {"ωB97M-V": 460.5, "PBE0-D3(BJ)": 455.8, "r²SCAN-D4": 464.5, "ωB97M(2)": 461.2, "CCSD(T)": 456.4}, "agreement": "The 5 values agree on its sign. They span 9 kJ/mol, or 2% of ωB97M-V's.", "its_parts_kJ_per_mol": {"ωB97M-V electronic energy": 466.8, "spin–orbit shift": -3.7, "PBE0-D3(BJ) zero-point energy": -3.3, "heating to 298 K": 0.8}, "PBE0-D3(BJ)_entropy_at_298_K_J_per_mol_K": 116, "ωB97M-V_Gibbs_energy_at_1_bar_kJ_per_mol": {"298 K": 426, "500 K": 401, "700 K": 377}, "D3(BJ)_dispersion's_part_of_PBE0's_value_kJ_per_mol": 10.7}, "the_broken_bond_in_PBE0-D3(BJ)": {"ligand": "Cl", "distances_Å": {"Zr–Cl": 2.375}, "bond_order": 0.91, "relaxed_force_constant_N_per_m": 194, "ligand's_intrinsic_charge_e": -0.41, "ligand's_Bader_charge_e": -0.65, "electronic_energy_to_part_the_unrelaxed_fragments_kJ_per_mol": 509, "their_relaxation_afterwards_kJ_per_mol": {"the rest": -47, "the ligand": 0}}, "ceilings_on_the_rate": {"method": "A rough ceiling, as no path was searched: the equilibrium constant, times the rate at which the two products would rejoin if every collision of hard spheres 5 Å across did so, and at most kT/h. A barrier to rejoining, a change of spin or the need to line up makes the real rate lower, perhaps by powers of ten. It's the forward rate alone, in the high-pressure limit, so a small molecule at a reactor's pressure can be far slower, and a surface far faster. The rates aren't checked against measurements, and an error of 10 kJ/mol changes one 8-fold at 300 °C. The methods share their entropies, whose error can be tenfold too, and isn't in the spread.", "200 °C": {"log10_of_the_rate_per_s": {"ωB97M-V": -34.8, "PBE0-D3(BJ)": -34.3, "r²SCAN-D4": -35.3, "ωB97M(2)": -34.9, "CCSD(T)": -34.4}, "spread_across_methods_in_powers_of_ten": 1.0, "in_ωB97M-V": {"set_by": "the products' parting", "ΔH_kJ_per_mol": 460, "log10_of_the_prefactor_of_exp(−ΔH/RT)_per_s": 16.0}}, "300 °C": {"log10_of_the_rate_per_s": {"ωB97M-V": -26.0, "PBE0-D3(BJ)": -25.5, "r²SCAN-D4": -26.3, "ωB97M(2)": -26.0, "CCSD(T)": -25.6}, "spread_across_methods_in_powers_of_ten": 0.8, "in_ωB97M-V": {"set_by": "the products' parting", "ΔH_kJ_per_mol": 460, "log10_of_the_prefactor_of_exp(−ΔH/RT)_per_s": 16.0}}, "400 °C": {"log10_of_the_rate_per_s": {"ωB97M-V": -19.7, "PBE0-D3(BJ)": -19.4, "r²SCAN-D4": -20.0, "ωB97M(2)": -19.8, "CCSD(T)": -19.4}, "spread_across_methods_in_powers_of_ten": 0.7, "in_ωB97M-V": {"set_by": "the products' parting", "ΔH_kJ_per_mol": 460, "log10_of_the_prefactor_of_exp(−ΔH/RT)_per_s": 16.0}}}, "species": [{"species": "ZrCl3(Me-amd)", "name": "trichloro(N,N'-dimethylacetamidinato)zirconium", "formula": "C4H9Cl3N2Zr", "spin": "singlet", "starts_relaxed": {"by the learned potential": 24, "by DFT, until clearly higher": 2}, "in_PBE0-D3(BJ)": {"bonds_to_the_centre": [{"ligand": "Cl", "count": 1, "distances_Å": {"Zr–Cl": 2.375}, "bond_order": 0.91, "relaxed_force_constant_N_per_m": 194, "ligand's_intrinsic_charge_e": -0.41}, {"ligand": "Cl", "count": 1, "distances_Å": {"Zr–Cl": 2.339}, "bond_order": 1.01, "relaxed_force_constant_N_per_m": 222, "ligand's_intrinsic_charge_e": -0.36}, {"ligand": "Cl", "count": 1, "distances_Å": {"Zr–Cl": 2.364}, "bond_order": 0.94, "relaxed_force_constant_N_per_m": 189, "ligand's_intrinsic_charge_e": -0.4}, {"ligand": "Me-amd", "count": 1, "binds": "by 2 of its 2 possible donor atoms", "distances_Å": {"Zr–N": [2.172, 2.193]}, "sum_of_those_bonds'_orders": 1.15, "ligand's_intrinsic_charge_e": -0.2}], "angles_degrees": {"Cl–Zr–Cl": [101, 107, 112], "Cl–Zr–N": [87, 90, 102, 111, 132, 143], "N–Zr–N": [60]}, "centre's_charge_e": {"intrinsic": 1.36, "Bader": 2.45}, "dipole_moment_D": 7.0, "highest_filled_level_eV": -6.97, "orbital_gap_eV": 5.08, "zero_point_energy_kJ_per_mol": 353.9, "entropy_at_298_K_J_per_mol_K": 534, "strongest_harmonic_infrared_bands_[cm⁻¹,km/mol]": [[370, 118], [1282, 135], [1558, 164], [1593, 289], [3019, 138]], "atoms_Å": "Zr 0.000 0.000 0.000; Cl 0.093 -0.607 -2.295; Cl 1.581 1.697 0.305; Cl 0.669 -2.018 1.032; C -1.511 0.225 3.078; N -1.387 0.384 1.654; C -2.333 0.866 0.869; C -3.658 1.371 1.323; N -1.961 0.841 -0.406; C -2.803 1.281 -1.484; H -0.666 -0.360 3.436; H -1.497 1.187 3.600; H -2.423 -0.310 3.358; H -3.838 2.362 0.903; H -3.721 1.424 2.407; H -4.449 0.716 0.952; H -3.774 0.773 -1.480; H -2.310 1.051 -2.426; H -2.982 2.361 -1.450"}}, {"species": "ZrCl2(Me-amd)", "name": "dichloro(N,N'-dimethylacetamidinato)zirconium", "formula": "C4H9Cl2N2Zr", "spin": "doublet", "⟨S²⟩_in_ωB97M-V": 0.752, "starts_relaxed": {"by the learned potential": 24, "by DFT, until clearly higher": 1}, "in_PBE0-D3(BJ)": {"bonds_to_the_centre": [{"ligand": "Cl", "count": 2, "distances_Å": {"Zr–Cl": 2.37}, "bond_order": 0.92, "relaxed_force_constant_N_per_m": 199, "ligand's_intrinsic_charge_e": -0.44}, {"ligand": "Me-amd", "count": 1, "binds": "by 2 of its 2 possible donor atoms", "distances_Å": {"Zr–N": [2.159, 2.161]}, "sum_of_those_bonds'_orders": 1.27, "ligand's_intrinsic_charge_e": -0.21}], "angles_degrees": {"Cl–Zr–Cl": [122], "Cl–Zr–N": [109, 120], "N–Zr–N": [61]}, "centre's_charge_e": {"intrinsic": 1.08, "Bader": 1.98}, "centre's_intrinsic_spin_population": 1.0, "dipole_moment_D": 6.0, "highest_filled_level_eV": -4.55, "orbital_gap_eV": 3.3, "zero_point_energy_kJ_per_mol": 350.6, "entropy_at_298_K_J_per_mol_K": 485, "strongest_harmonic_infrared_bands_[cm⁻¹,km/mol]": [[397, 112], [1264, 99], [1431, 91], [1564, 237], [3016, 138]], "atoms_Å": "Zr 0.000 0.000 0.000; Cl 1.705 -0.657 -1.509; Cl -1.446 1.828 -0.443; C -1.411 -2.994 0.719; N -0.761 -1.745 1.023; C 0.173 -1.624 1.961; C 0.707 -2.743 2.790; N 0.652 -0.383 2.022; C 1.711 -0.020 2.927; H -0.709 -3.773 0.401; H -2.113 -2.831 -0.097; H -1.980 -3.371 1.575; H 0.660 -2.477 3.848; H 1.759 -2.913 2.548; H 0.156 -3.666 2.632; H 1.957 1.030 2.777; H 1.408 -0.145 3.972; H 2.625 -0.603 2.767"}}, {"species": "Cl", "name": "chlorine atom", "formula": "Cl", "smiles": "[Cl]", "spin": "doublet", "⟨S²⟩_in_ωB97M-V": 0.752}], "run_times": ["search over shapes, conformers and spins, with the learned potential OrbMol-v2, 2 runs (18 to 19 atoms): 91 to 109 s each on 4 vCPUs (AMD EPYC).", "PBE0-D3(BJ) relaxations and vibrations, in the DFT code, 2 runs (18 to 19 atoms): 566 to 585 s each on 8 vCPUs (AMD EPYC).", "single points in four functionals, with PBE0's charges and bond orders, in the DFT code, 2 runs (18 to 19 atoms): 189 to 386 s each on 8 vCPUs (AMD EPYC).", "PBE0-D3(BJ) relaxations and vibrations, in the DFT code (1 atoms): 5 s on 4 vCPUs (Intel Xeon).", "single points in four functionals, with PBE0's charges and bond orders, in the DFT code (1 atoms): 7 s on 4 vCPUs (Intel Xeon).", "PBE0 single points without and with spin–orbit coupling, in the DFT code, 2 runs (18 to 19 atoms): 24 to 211 s each on 8 vCPUs (AMD EPYC).", "CCSD(T) in a triple-zeta basis, and MP2 in a quadruple-zeta one, in the DFT code, 2 runs (18 to 19 atoms): 29 to 75 s each on one H200.", "PBE0 single points without and with spin–orbit coupling, in the DFT code (2 atoms): 3 s on 4 vCPUs (AMD EPYC).", "CCSD(T) in a triple-zeta basis, and MP2 in a quadruple-zeta one, in the DFT code (1 atoms): 4 s on 4 vCPUs (AMD EPYC).", "PBE0-D3(BJ) single points of the two unrelaxed fragments, in the DFT code (18 atoms): 41 s on 8 vCPUs (AMD EPYC)."]}